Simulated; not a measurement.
{"formula": "LiMnUS4", "space_group": "Imma", "property": "magnetic ground state among collinear orders", "method": {"name": "r²SCAN", "program": "dft", "known_error": "On compounds of Ce, Yb and the actinides in our tests, it told rightly whether a magnet has a net moment or is an antiferromagnet in 29 of 41, and gave moments to 30 of 43 that have no magnetic order. Its competing phases and elements may have used any of our builds. Put on one zero, their energies agreed within 0.13 meV per atom in nine of ten, but about one magnetic run in fifty ended in another state."}, "notes": ["The moments are spins alone, and a site's is that within a sphere whose radius is about 0.4 of its atom's shortest bond.", "A label such as S2 counts that element's sites, in the structure's order.", "The values with spin–orbit coupling rest on a further run, with no atom moved and the spins started along c. All the others leave it out. A small change in an actinide's spin doesn't show that the coupling matters little.", "The polarisation is averaged over about 0.1 eV.", "A partly filled 5f shell has several states in r²SCAN, and a calculation can end in one that is up to 0.1 eV per atom above the lowest, with another gap and another ranking of the magnetic orders.", "The moments on uranium are the spins alone, without the orbital moment, which opposes the spin and is usually as large or larger. The real moments on uranium, and their order, may be quite different, or they may vanish.", "r²SCAN can give a metal moments that are too large, or that the real one lacks, and can choose the wrong order."], "caution": "Some of these results are doubtful; see the notes after them.", "values": {"magnetic_order": "ferromagnetic", "kind_of_order_is_decided_in_this_method": false, "net_moment_μB_per_formula_unit": 6.0, "magnetisation_T": 0.45, "site_moments_μB": {"Mn": 4.27, "U": 1.36, "S2": -0.05}, "spin_polarisation_at_fermi_level_percent": 100, "whole_band_gap_of_the_insulating_spin_eV": 2.21, "with_spin_orbit": {"sizes_of_spin_moments_μB": {"Mn": 4.26, "U": 1.26}, "net_spin_moment_μB_per_formula_unit": 5.93}, "without_it_on_the_same_k_points": {"sizes_of_spin_moments_μB": {"Mn": 4.27, "U": 1.36}, "net_spin_moment_μB_per_formula_unit": 6.0}, "list_of_orders": [{"order": "parallel spins", "energy_meV_per_magnetic_atom": 0}, {"order": "spins opposed in half of the Mn–Mn pairs at 3.74 Å, 1/4 of the Mn–U pairs at 3.75 Å and half of the U–U pairs at 4.05 Å", "energy_meV_per_magnetic_atom": 3.5}, {"order": "spins opposed in none of the Mn–Mn pairs at 3.74 Å, 1/4 of the Mn–U pairs at 3.75 Å and half of the U–U pairs at 4.05 Å", "energy_meV_per_magnetic_atom": 5.6}, {"order": "spins opposed in all of the Mn–Mn pairs at 3.74 Å, half of the Mn–U pairs at 3.75 Å and none of the U–U pairs at 4.05 Å", "energy_meV_per_magnetic_atom": 9.2}, {"order": "Mn opposed to U (spins opposed in none of the Mn–Mn pairs at 3.74 Å, all of the Mn–U pairs at 3.75 Å and none of the U–U pairs at 4.05 Å) (1.0 μB on U)", "energy_meV_per_magnetic_atom": 37}]}, "structure": {"cell": {"a": 7.487, "b": 8.1, "c": 10.174}, "sites": [["Li", "4e", 0, 0.25, 0.6526], ["Mn", "4c", 0.25, 0.25, 0.25], ["U", "4a", 0, 0, 0], ["S", "8h", 0, 0.0333, 0.2512], ["S", "8i", 0.2323, 0.25, 0.9938]], "relaxed_in": "r²SCAN", "starting_structure": "a calculated one from the Alexandria database"}, "ground_state": {"method": "r²SCAN", "program": "dft", "energy_above_hull_meV_per_atom": 26}, "notes_on_the_results": {"notes": ["By their coarse meshes of k-points, the list's energies can be several meV off.", "The magnetic order is undecided, since the lowest states are too close to rank with confidence. One of them has opposed spins and no net moment, and the values are for another.", "This is the lowest state found from 12 collinear starts. The list's distances and energies, per Mn or U atom, are from rougher runs with fewer k-points, on the structure relaxed from parallel spins. With the two compared states relaxed and with the full k-points, the best other state of short period (spins opposed in none of the Mn–Mn pairs at 3.74 Å, 1/4 of Mn–U at 3.75 Å and half of U–U at 4.05 Å) lies 5.2 meV per Mn or U atom higher. An order that turns over less often, as with two layers up and two down, or unevenly, as with one spin in four, lies closer to parallel spins, at +3.0 meV per Mn or U atom with the full k-points, but isn't counted as the best other state. The gap depends on the order: in r²SCAN and on the same k-points, another state, with opposed spins and no net moment, has a gap of 0.29 eV. The list leaves out further states, from +8.5 up.", "It is a half-metal, with its gap in the minority spin. r²SCAN puts the filled 5f levels of uranium too high and the empty ones too low, which can close a gap, and then makes its magnetic order and spin polarisation unreliable.", "The ground state's bands, in r²SCAN, touch or overlap only slightly, and that functional can close a real gap.", "Spin–orbit coupling takes the ground state's density of states at the Fermi level from 0.12 to 0.26 per eV per atom."]}}